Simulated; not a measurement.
{"material": "GaN with Mg on 12.5% of the cation sites and Hf on 12.5% of the cation sites, stress-free", "series": ["GaN with 6 Mg on cation sites and 6 X on cation sites, in a cell of 48 formula units, stress-free: the element X changes", "GaN with n Mg on cation sites and n Hf on cation sites, in a cell of 48 formula units, stress-free: the number n changes", "GaN with 6 X on cation sites and 6 Hf on cation sites, in a cell of 48 formula units, stress-free: the element X changes"], "method": "Plane-wave PAW DFT in our DFT code, with static nuclei, in a neutral periodic cell of 48 formula units, Ga36Mg6Hf6N48. Structures were searched with the learned potential PET-MAD, which also proposed the steps, and relaxed on r²SCAN+rVV10's forces at the k-point (¼, ¼, ¼). Values in r²SCAN, PBEsol and LDA are each relaxed again in that functional, on its own lattice, and HSE06's are single points on the r²SCAN+rVV10 structures. Energies, gaps and charges are taken on four k-points that include Γ, after a search for lower electronic states, which also tries spin in the main method, and in the others if the gap is narrow. A gap is between the last filled and the first empty level there, a defect's included. The smooth cutoff is centred at 570 eV, or 510 eV in HSE06. The cell's size and c/a are free, and it keeps its hexagonal or cubic shape. The cations are in one fixed quasi-random arrangement. Coordinations are Hoppe's effective ones, with their weighted bond lengths. The layered structure is the wurtzite's own cell, relaxed with each column's mean buckling held at zero, so it needn't be a minimum. Rock salt and zinc blende have a quasi-random arrangement of their own. Two cells' levels are lined up by the mean electrostatic potential at their N atoms. There is no vibrational, surface or interface energy.", "known_errors": ["The checks against measurements give mean differences, for r²SCAN+rVV10 unless another method is named. Our marks were set beforehand. A value's is in brackets, and changes between compositions or stresses have to be within 50% of their size, with 80% going the right way.", "The lattice constant a, against AlScN and GaScN films: 0.8% off on 13 values (mark 1%); the changes are 31% off; 9 of 9 go the right way. This met our marks.", "The ratio c/a, against AlScN, AlBN, GaScN and ZnMgO films: 0.9% off on 20 values (mark 1.5%); the changes are 33% off; 12 of 12 go the right way. This met our marks.", "The HSE06 gap, against AlScN, AlBN, AlYN and ZnMgO films: 12% off on 13 values (mark 10%); the changes are 39% off; 7 of 8 go the right way. This missed our marks.", "The dopant's share past which rock salt is lower than wurtzite, against where it first appears in films: 33% off on 4 values (mark 25%). This missed our marks. It's 49% against 35 to 40% in AlScN, 37% against 58% in ZnMgO, and 19% against 30% in AlCrN.", "Other dopants weren't checked, nor the effects of vacancies or strain.", "VASP's r²SCAN+rVV10 differs by 1% on 7 energies (of 339 meV per formula unit on average).", "In undoped crystals, on 33 energies (of 350 meV per formula unit on average), the differences from the RPA are 3% for r²SCAN+rVV10, 5% for r²SCAN, 9% for PBEsol, 6% for LDA and 4% for HSE06.", "A doped cell's stress-free phases are searched twice, the second time harder. So a lower form may remain.", "Another quasi-random arrangement of the dopants changed 36 energies between phases by 5% on average, and 27 meV per formula unit at most."], "energy_over_the_wurtzite_phase_meV_per_formula_unit": {"layered hexagonal (held flat)": {"r²SCAN+rVV10": 276.4, "r²SCAN": 285.8, "PBEsol": 259.7, "LDA": 266.8, "HSE06": 280.5, "methods_agree_on_the_sign": "yes"}, "rock salt": {"r²SCAN+rVV10": 494.5, "r²SCAN": 549.8, "PBEsol": 468.4, "LDA": 471.8, "HSE06": 550.6, "methods_agree_on_the_sign": "yes"}, "zinc blende": {"r²SCAN+rVV10": 15.9, "r²SCAN": 16.0, "PBEsol": 12.9, "LDA": 11.7, "HSE06": 21.4, "methods_agree_on_the_sign": "yes"}}, "lowest_of_these": {"r²SCAN+rVV10": "wurtzite", "r²SCAN": "wurtzite", "PBEsol": "wurtzite", "LDA": "wurtzite", "HSE06": "wurtzite"}, "changes": {"from": "GaN, stress-free", "the layered hexagonal (held flat) phase's energy over the wurtzite phase's, in meV per formula unit": {"r²SCAN+rVV10": -213.8, "r²SCAN": -209.6, "PBEsol": -208.4, "LDA": -220.2, "HSE06": -209.2, "methods_agree_on_the_sign": "yes"}, "the rock salt phase's energy over the wurtzite phase's, in meV per formula unit": {"r²SCAN+rVV10": -396.8, "r²SCAN": -397.3, "PBEsol": -392.1, "LDA": -408.8, "HSE06": -404.5, "methods_agree_on_the_sign": "yes"}, "the zinc blende phase's energy over the wurtzite phase's, in meV per formula unit": {"r²SCAN+rVV10": 2.2, "r²SCAN": 2.0, "PBEsol": 1.3, "LDA": 0.9, "HSE06": 2.5, "methods_agree_on_the_sign": "too close to tell"}, "the wurtzite phase's gap, in eV": {"r²SCAN+rVV10": -0.34, "r²SCAN": -0.33, "PBEsol": -0.32, "LDA": -0.37, "HSE06": -0.4, "methods_agree_on_the_sign": "yes"}, "the wurtzite phase's last filled and first empty levels, in eV": {"HSE06": [0.1, -0.3]}}, "phases": {"wurtzite": {"search": "PET-MAD relaxed 51 starts, of which 51 kept this phase, and r²SCAN+rVV10 refined 2.", "r²SCAN+rVV10": {"a_A": 3.256, "c_A": 5.195, "c_over_a": 1.596, "mean_u": 0.3823, "least_and_most_buckling_of_a_column_A": [0.47, 0.68], "volume_per_cation_site_A3": 23.85, "by_element": {"Ga": {"coordination": 3.9, "bond_A": 1.952, "bader_charge_e": 1.65}, "Hf": {"coordination": 4.0, "bond_A": 2.04, "bader_charge_e": 2.33}, "Mg": {"coordination": 4.0, "bond_A": 2.058, "bader_charge_e": 1.7}, "N": {"coordination": 3.9, "bond_A": 1.974, "bader_charge_e": -1.74}}}, "r²SCAN": {"a_A": 3.262, "c_A": 5.21}, "PBEsol": {"a_A": 3.26, "c_A": 5.205}, "LDA": {"a_A": 3.23, "c_A": 5.157}, "gap_eV": {"r²SCAN+rVV10": 2.03, "r²SCAN": 2.03, "PBEsol": 1.57, "LDA": 1.76, "HSE06": 2.86}}, "layered hexagonal (held flat)": {"r²SCAN+rVV10": {"a_A": 3.392, "c_A": 4.617, "c_over_a": 1.361, "mean_u": 0.5, "least_and_most_buckling_of_a_column_A": [0.0, 0.0], "volume_per_cation_site_A3": 23.01, "by_element": {"Ga": {"coordination": 3.8, "bond_A": 1.969, "bader_charge_e": 1.69}, "Hf": {"coordination": 4.5, "bond_A": 2.084, "bader_charge_e": 2.36}, "Mg": {"coordination": 4.3, "bond_A": 2.101, "bader_charge_e": 1.71}, "N": {"coordination": 3.9, "bond_A": 1.996, "bader_charge_e": -1.77}}}, "r²SCAN": {"a_A": 3.394, "c_A": 4.65}, "PBEsol": {"a_A": 3.398, "c_A": 4.626}, "LDA": {"a_A": 3.369, "c_A": 4.578}, "gap_eV": {"r²SCAN+rVV10": 1.73, "r²SCAN": 1.7, "PBEsol": 1.28, "LDA": 1.49, "HSE06": 2.5}, "last_filled_and_first_empty_levels'_shifts_from_the_wurtzite_phase_eV": {"HSE06": [0.44, 0.08]}}, "rock salt": {"search": "PET-MAD relaxed 51 starts, of which 51 kept this phase, and r²SCAN+rVV10 refined 2.", "r²SCAN+rVV10": {"a_A": 4.28, "volume_per_cation_site_A3": 19.6, "by_element": {"Ga": {"coordination": 5.9, "bond_A": 2.118, "bader_charge_e": 1.73}, "Hf": {"coordination": 5.9, "bond_A": 2.17, "bader_charge_e": 2.43}, "Mg": {"coordination": 5.9, "bond_A": 2.192, "bader_charge_e": 1.72}, "N": {"coordination": 5.9, "bond_A": 2.133, "bader_charge_e": -1.81}}}, "r²SCAN": {"a_A": 4.289}, "PBEsol": {"a_A": 4.288}, "LDA": {"a_A": 4.249}, "gap_eV": {"r²SCAN+rVV10": 2.0, "r²SCAN": 1.98, "PBEsol": 1.42, "LDA": 1.48, "HSE06": 2.74}, "last_filled_and_first_empty_levels'_shifts_from_the_wurtzite_phase_eV": {"HSE06": [-0.08, -0.2]}}, "zinc blende": {"search": "PET-MAD relaxed 51 starts, of which 51 kept this phase, and r²SCAN+rVV10 refined 2.", "r²SCAN+rVV10": {"a_A": 4.57, "volume_per_cation_site_A3": 23.86, "by_element": {"Ga": {"coordination": 4.0, "bond_A": 1.955, "bader_charge_e": 1.63}, "Hf": {"coordination": 4.0, "bond_A": 2.036, "bader_charge_e": 2.3}, "Mg": {"coordination": 4.0, "bond_A": 2.055, "bader_charge_e": 1.69}, "N": {"coordination": 3.9, "bond_A": 1.975, "bader_charge_e": -1.72}}}, "r²SCAN": {"a_A": 4.58}, "PBEsol": {"a_A": 4.577}, "LDA": {"a_A": 4.535}, "gap_eV": {"r²SCAN+rVV10": 2.12, "r²SCAN": 2.12, "PBEsol": 1.65, "LDA": 1.85, "HSE06": 2.95}, "last_filled_and_first_empty_levels'_shifts_from_the_wurtzite_phase_eV": {"HSE06": [-0.21, -0.12]}}}, "r²SCAN+rVV10_structure_of_the_wurtzite_phase": {"cell_A": [[9.767, 0.0, 0.0], [0.0, 11.278, 0.0], [0.0, 0.0, 10.391]], "fractional_positions": {"Ga": "0.9969 0.0029 0.9979; 0.1643 0.2485 0.9990; 0.0023 0.1624 0.2519; 0.1643 0.4094 0.2501; 0.9988 0.9991 0.5025; 0.1631 0.2460 0.5045; 0.0003 0.1674 0.7491; 0.1633 0.4129 0.7501; 0.9995 0.4974 0.9955; 0.0002 0.6707 0.2567; 0.1644 0.9258 0.2563; 0.9968 0.4996 0.5064; 0.1599 0.7576 0.5107; 0.9943 0.6652 0.7449; 0.1674 0.9224 0.7463; 0.3304 0.1661 0.2565; 0.5007 0.4070 0.2556; 0.5032 0.2433 0.5094; 0.3319 0.4957 0.9992; 0.5041 0.7554 0.9901; 0.5012 0.9286 0.2547; 0.5055 0.7585 0.5084; 0.4975 0.9163 0.7512; 0.8351 0.2444 0.9949; 0.6677 0.1585 0.2557; 0.6685 0.9970 0.5034; 0.8341 0.2443 0.5055; 0.6688 0.1635 0.7456; 0.8332 0.4146 0.7510; 0.6664 0.5021 0.9913; 0.8330 0.7541 0.9946; 0.8351 0.9240 0.2526; 0.6724 0.4995 0.5103; 0.8360 0.7539 0.5046; 0.6703 0.6691 0.7487; 0.8358 0.9183 0.7512", "Hf": "0.1579 0.7538 0.9864; 0.5020 0.2497 0.9943; 0.3303 0.6706 0.2396; 0.3310 0.4972 0.4975; 0.8363 0.4119 0.2460; 0.6698 0.6719 0.2475", "Mg": "0.3337 0.0019 0.9969; 0.3339 0.0002 0.4990; 0.3316 0.1631 0.7446; 0.5021 0.4161 0.7459; 0.3358 0.6671 0.7502; 0.6691 0.9948 0.9957", "N": "0.9999 0.0019 0.1884; 0.1630 0.2488 0.1899; 0.9982 0.1648 0.4390; 0.1541 0.4139 0.4370; 0.9983 0.0032 0.6891; 0.1561 0.2534 0.6882; 0.9997 0.1680 0.9391; 0.1645 0.4173 0.9420; 0.0072 0.5055 0.1879; 0.1558 0.7574 0.1876; 0.9990 0.6645 0.4432; 0.1555 0.9133 0.4397; 0.9977 0.4991 0.6925; 0.1566 0.7521 0.6981; 0.9871 0.6585 0.9356; 0.1568 0.9229 0.9361; 0.3316 0.0019 0.2007; 0.5032 0.2460 0.1961; 0.3325 0.1799 0.4410; 0.5124 0.4146 0.4424; 0.3333 0.9900 0.6927; 0.5098 0.2451 0.6915; 0.3273 0.1758 0.9441; 0.4998 0.4254 0.9466; 0.3340 0.4906 0.1984; 0.5014 0.7599 0.1867; 0.3316 0.6752 0.4388; 0.5108 0.9135 0.4385; 0.3228 0.4957 0.6862; 0.5100 0.7497 0.6903; 0.3364 0.6632 0.9613; 0.4997 0.9105 0.9357; 0.6690 0.9994 0.1949; 0.8339 0.2407 0.1878; 0.6698 0.1646 0.4422; 0.8341 0.4143 0.4422; 0.6705 0.9975 0.6905; 0.8349 0.2505 0.6911; 0.6755 0.1678 0.9337; 0.8328 0.4143 0.9459; 0.6610 0.4975 0.1876; 0.8428 0.7555 0.1879; 0.6704 0.6649 0.4427; 0.8349 0.9157 0.4404; 0.6777 0.5054 0.6933; 0.8342 0.7522 0.6900; 0.6695 0.6670 0.9440; 0.8435 0.9124 0.9369"}}, "run_times": ["one phase's search with PET-MAD, and its r²SCAN+rVV10 relaxations in our DFT code, 6 runs (96 atoms): 84 to 216 s each on 8 vCPUs (AMD EPYC).", "one route's r²SCAN+rVV10 relaxations and elastic bands in our DFT code, with starts and steps from PET-MAD (96 atoms): 544 s on 8 vCPUs (AMD EPYC).", "r²SCAN+rVV10 single points in our DFT code, with a search for lower electronic states and Bader charges (96 atoms): 1,428 s on 8 vCPUs (Intel Xeon).", "the phases, bands and saddle relaxed again in r²SCAN, in our DFT code, with steps from PET-MAD (96 atoms): 1,383 s on 8 vCPUs (Intel Xeon).", "r²SCAN single points in our DFT code, with a search for lower electronic states (96 atoms): 860 s on 8 vCPUs (Intel Xeon).", "the phases, bands and saddle relaxed again in PBEsol, in our DFT code, with steps from PET-MAD (96 atoms): 372 s on 8 vCPUs (Intel Xeon).", "PBEsol single points in our DFT code, with a search for lower electronic states (96 atoms): 116 s on 8 vCPUs (Intel Xeon).", "the phases, bands and saddle relaxed again in LDA, in our DFT code, with steps from PET-MAD (96 atoms): 388 s on 8 vCPUs (Intel Xeon).", "LDA single points in our DFT code, with a search for lower electronic states (96 atoms): 156 s on 8 vCPUs (Intel Xeon).", "HSE06 single points in our DFT code, with a search for lower electronic states (96 atoms): 1,559 s on 16 vCPUs (AMD EPYC)."]}